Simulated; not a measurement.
{"material": "amorphous Nb₀.₈Si₀.₂O₂.₄ on GaP", "family": "amorphous insulators on silicon, germanium and other cubic channels", "design": {"channel": "GaP", "host": "Nb", "guest": "Si", "share": 0.2, "nitrogen": 0}, "what": "one periodic stack of amorphous Nb₀.₈Si₀.₂O₂.₄ and GaP(001), with two interfaces", "formula": "Ga48Nb28O96P40Si7", "method": "A stack is periodic, with two abrupt interfaces on GaP(001), and has no native oxide, interlayer, hydrogen or fixed charge. Both of the channel's faces end in Ga. The insulator has just enough extra anions to take the electrons of the faces' cut bonds. The insulator was melted and quenched between the faces by the learned potential PET-MAD, with every mass set to 25 u, under restraints that keep the channel whole, its back bonds free of anions, the anions apart and the film unpolarised. Then r²SCAN relaxed it for up to about eight steps at one k-point, with the channel's inner planes held, and lined up the two sides by the potentials at their atoms. The insulator's edges are medians over 6 cells of the glass alone, which PET-MAD quenched and r²SCAN relaxed. They are from PBE0 with 1/ε∞ of exact exchange, in one snapshot of PET-MAD's zero-point and 300 K vibrations. The channel's edges are HSE06's at r²SCAN's lattice, with the valence edge raised as spin–orbit coupling raises r²SCAN's. The code is our DFT code, but for the channel's lattice and spin–orbit shift and the glass's ε∞, which are VASP's.", "check_against_measurements": {"summary": "This method failed its check, against internal photoemission from one group on 12 channels and photoemission from seven groups on silicon. Between channels, a change in the insulator's conduction edge over the channel's valence edge was 0.68 eV off (root mean square), where 0.5 was allowed and predicting no change gives 0.70. A change of insulator was 0.69 eV off for electrons, against 0.64, and 0.87 for holes, against 0.92. Without silica, both were about twice as far off as predicting no change. Against internal photoemission, the conduction edges of insulators other than silica lay 0.5 eV too low on silicon, on average, and 0.5 eV too high on germanium. Barriers for holes were 0.7 eV too high on average, and Al₂O₃'s and HfO₂'s on silicon 0.9 to 2.3 eV too high. Nine of the alloy channels weren't compared, SiGe among them. The channel's gap, which the barrier for electrons subtracts, is unchecked, as are the density, the permittivity and the bonds.", "properties": {}}, "caveats": ["The potential feels no long-range field, and it sets where the ions near the interface end up, and so the interface's dipole. Melting eight pairs again in r²SCAN moved their mean barriers by up to 0.7 eV, and the standard errors leave that out.", "A stack has a gap if r²SCAN gives it over 0.3 eV at its one k-point. The others are averaged in, and the mean is unsound if they are the majority.", "By our own rule, a cell is partly crystallised if its cations' strongest Bragg peak is over half a perfect crystal's. Glassy ones have 0.15 to 0.4 of it, and some lie between.", "The hybrid's gaps of these glasses can miss those of real films by about 2 eV either way. Silica's is 9.9 eV against a measured 8.9 (Afanas'ev and Stesmans, 2000)."], "this_stack": {"electron_barrier_ev": 0.755, "hole_barrier_ev": 2.703, "r2scan_gap_at_one_k_point_ev": 2.007}, "mean_of_all_stacks": {"electron_barrier_ev": 0.018, "hole_barrier_ev": 3.44, "percent_with_a_gap": 90.0}, "partly_crystallised": false, "strongest_bragg_peak_of_the_cations": 0.238, "mean_atom_of_the_channel_faces": {"bonds_to_insulator_anions": 2.0, "bonds_to_insulator_cations": 0.0, "bonds_along_the_face": 0.0, "share_with_under_four_bonds": 0.062}, "largest_force_left_ev_angstrom": 0.349, "quench_ps": 14.4, "structure_from_learned_potential": {"lattice_angstrom": [[10.9, 0.0, 0.0], [0.0, 10.9, 0.0], [0.0, 0.0, 35.957]], "sites_fractional": [["Ga", 0.9717, 0.9653, 0.3799], ["Ga", 0.2426, 0.2816, 0.382], ["Ga", 1.0, 0.5121, 0.3725], ["Ga", 0.2422, 0.7072, 0.381], ["Ga", 0.4779, 0.9895, 0.3668], ["Ga", 0.7863, 0.269, 0.3757], ["Ga", 0.4871, 0.4572, 0.3851], ["Ga", 0.7361, 0.756, 0.3877], ["P", 0.1236, 0.3807, 0.3373], ["P", 0.3609, 0.1398, 0.3415], ["P", 0.1286, 0.8632, 0.346], ["P", 0.3893, 0.614, 0.3439], ["P", 0.6328, 0.3754, 0.3427], ["P", 0.8855, 0.1189, 0.3408], ["P", 0.6285, 0.8749, 0.34], ["P", 0.8628, 0.6367, 0.3417], ["Ga", 0.0027, 0.2489, 0.3022], ["Ga", 0.245, 0.9978, 0.3047], ["Ga", 0.9997, 0.7489, 0.304], ["Ga", 0.2563, 0.5037, 0.303], ["Ga", 0.502, 0.2523, 0.3037], ["Ga", 0.7514, 0.003, 0.3027], ["Ga", 0.4996, 0.7474, 0.3036], ["Ga", 0.75, 0.5044, 0.3035], ["P", 0.125, 0.125, 0.2652], ["P", 0.375, 0.375, 0.2652], ["P", 0.125, 0.625, 0.2652], ["P", 0.375, 0.875, 0.2652], ["P", 0.625, 0.125, 0.2652], ["P", 0.875, 0.375, 0.2652], ["P", 0.625, 0.625, 0.2652], ["P", 0.875, 0.875, 0.2652], ["Ga", 0.0, 0.0, 0.2274], ["Ga", 0.25, 0.25, 0.2274], ["Ga", 0.0, 0.5, 0.2274], ["Ga", 0.25, 0.75, 0.2274], ["Ga", 0.5, 0.0, 0.2274], ["Ga", 0.75, 0.25, 0.2274], ["Ga", 0.5, 0.5, 0.2274], ["Ga", 0.75, 0.75, 0.2274], ["P", 0.125, 0.375, 0.1895], ["P", 0.375, 0.125, 0.1895], ["P", 0.125, 0.875, 0.1895], ["P", 0.375, 0.625, 0.1895], ["P", 0.625, 0.375, 0.1895], ["P", 0.875, 0.125, 0.1895], ["P", 0.625, 0.875, 0.1895], ["P", 0.875, 0.625, 0.1895], ["Ga", 0.0, 0.25, 0.1516], ["Ga", 0.25, 0.0, 0.1516], ["Ga", 0.0, 0.75, 0.1516], ["Ga", 0.25, 0.5, 0.1516], ["Ga", 0.5, 0.25, 0.1516], ["Ga", 0.75, 0.0, 0.1516], ["Ga", 0.5, 0.75, 0.1516], ["Ga", 0.75, 0.5, 0.1516], ["P", 0.125, 0.125, 0.1137], ["P", 0.375, 0.375, 0.1137], ["P", 0.125, 0.625, 0.1137], ["P", 0.375, 0.875, 0.1137], ["P", 0.625, 0.125, 0.1137], ["P", 0.875, 0.375, 0.1137], ["P", 0.625, 0.625, 0.1137], ["P", 0.875, 0.875, 0.1137], ["Ga", 0.9996, 0.0023, 0.0765], ["Ga", 0.2489, 0.2479, 0.0762], ["Ga", 0.006, 0.4984, 0.0758], ["Ga", 0.2515, 0.7444, 0.0751], ["Ga", 0.5042, 0.9981, 0.0758], ["Ga", 0.7493, 0.2502, 0.0759], ["Ga", 0.4984, 0.5039, 0.0741], ["Ga", 0.7446, 0.7524, 0.0751], ["P", 0.1283, 0.3707, 0.0367], ["P", 0.3785, 0.125, 0.0406], ["P", 0.124, 0.8748, 0.0402], ["P", 0.3687, 0.6209, 0.0335], ["P", 0.6251, 0.3744, 0.0381], ["P", 0.8739, 0.1247, 0.0384], ["P", 0.6196, 0.8757, 0.0341], ["P", 0.8805, 0.6293, 0.0405], ["Ga", 0.9877, 0.2592, 0.001], ["Ga", 0.2638, 0.9885, 0.0058], ["Ga", 0.9783, 0.778, 0.0032], ["Ga", 0.2689, 0.4637, 0.9946], ["Ga", 0.4837, 0.2618, 0.0012], ["Ga", 0.7622, 0.9934, 0.9987], ["Ga", 0.4664, 0.7715, 0.9964], ["Ga", 0.7693, 0.4891, 0.0057], ["O", 0.1801, 0.4954, 0.6526], ["Si", 0.4015, 0.0218, 0.4477], ["Nb", 0.3691, 0.5902, 0.5353], ["O", 0.4617, 0.9155, 0.4743], ["Nb", 0.1027, 0.1233, 0.4733], ["Nb", 0.5985, 0.4032, 0.8785], ["O", 0.7787, 0.6388, 0.4226], ["O", 0.8794, 0.7495, 0.7081], ["O", 0.8862, 0.278, 0.7064], ["Nb", 0.3679, 0.2309, 0.8581], ["O", 0.4886, 0.6302, 0.5738], ["O", 0.8607, 0.5432, 0.7494], ["O", 0.3639, 0.0624, 0.8447], ["O", 0.2663, 0.063, 0.4584], ["O", 0.6057, 0.4916, 0.8322], ["O", 0.3553, 0.6918, 0.7207], ["O", 0.1235, 0.279, 0.6987], ["O", 0.4983, 0.4836, 0.7616], ["O", 0.1784, 0.0821, 0.9724], ["Nb", 0.1133, 0.385, 0.8097], ["Nb", 0.097, 0.612, 0.9249], ["O", 0.7213, 0.7067, 0.6318], ["Si", 0.0077, 0.1897, 0.7087], ["Nb", 0.6133, 0.4452, 0.4802], ["O", 0.4778, 0.9714, 0.9171], ["O", 0.0818, 0.7072, 0.4752], ["O", 0.352, 0.9026, 0.7792], ["O", 0.7181, 0.5997, 0.9699], ["O", 0.7013, 0.1983, 0.4123], ["O", 0.7683, 0.5267, 0.4869], ["O", 0.1922, 0.7669, 0.8267], ["O", 0.6065, 0.6859, 0.7213], ["O", 0.2586, 0.5207, 0.4964], ["O", 0.0275, 0.7066, 0.9596], ["Nb", 0.5841, 0.3819, 0.7923], ["O", 0.4938, 0.4697, 0.5156], ["Nb", 0.5854, 0.5944, 0.6171], ["O", 0.4887, 0.7256, 0.9449], ["O", 0.9858, 0.9991, 0.4951], ["O", 0.6473, 0.4535, 0.6088], ["Nb", 0.4692, 0.7594, 0.4524], ["O", 0.4257, 0.3904, 0.8781], ["O", 0.2382, 0.6013, 0.5721], ["O", 0.189, 0.7657, 0.6414], ["Nb", 0.8887, 0.339, 0.926], ["O", 0.923, 0.8834, 0.7745], ["O", 0.1476, 0.2028, 0.5114], ["Nb", 0.5036, 0.5714, 0.7118], ["O", 0.613, 0.5616, 0.8996], ["O", 0.5057, 0.1274, 0.4466], ["O", 0.7341, 0.0428, 0.4662], ["O", 0.1213, 0.6005, 0.3991], ["O", 0.1506, 0.0129, 0.6169], ["O", 0.247, 0.9353, 0.6939], ["O", 0.0463, 0.4551, 0.4523], ["O", 0.8085, 0.7564, 0.9052], ["Si", 0.753, 0.6605, 0.4659], ["O", 0.5688, 0.7645, 0.4117], ["Nb", 0.2787, 0.8329, 0.7337], ["O", 0.9142, 0.2395, 0.8822], ["O", 0.8584, 0.5287, 0.6759], ["O", 0.6727, 0.8643, 0.9489], ["O", 0.1739, 0.4931, 0.9533], ["Nb", 0.1043, 0.9411, 0.6562], ["Nb", 0.1548, 0.6228, 0.6191], ["O", 0.136, 0.4085, 0.7611], ["O", 0.0148, 0.0708, 0.6826], ["O", 0.0121, 0.2255, 0.9496], ["Nb", 0.2899, 0.9126, 0.8275], ["O", 0.9512, 0.2269, 0.4613], ["O", 0.3863, 0.8268, 0.8652], ["O", 0.8383, 0.8837, 0.4049], ["O", 0.346, 0.8758, 0.9768], ["Nb", 0.177, 0.4436, 0.7051], ["O", 0.9568, 0.8449, 0.6462], ["Nb", 0.1308, 0.0924, 0.924], ["O", 0.3141, 0.6933, 0.4315], ["Nb", 0.8716, 0.6946, 0.6559], ["Nb", 0.7933, 0.4262, 0.7159], ["O", 0.7276, 0.0055, 0.8883], ["Nb", 0.8748, 0.942, 0.4603], ["Si", 0.0065, 0.327, 0.4338], ["O", 0.0415, 0.6778, 0.8768], ["O", 0.2258, 0.949, 0.9104], ["O", 0.1306, 0.2473, 0.4207], ["O", 0.2365, 0.1966, 0.8963], ["O", 0.7622, 0.0755, 0.9525], ["O", 0.9168, 0.3699, 0.3983], ["O", 0.4728, 0.2677, 0.8137], ["O", 0.2503, 0.6956, 0.9175], ["O", 0.5471, 0.1593, 0.9663], ["O", 0.7196, 0.3509, 0.9177], ["Nb", 0.5969, 0.0859, 0.9225], ["O", 0.3359, 0.4436, 0.7101], ["O", 0.9866, 0.9998, 0.91], ["Si", 0.6511, 0.16, 0.4519], ["O", 0.9501, 0.3344, 0.8175], ["O", 0.985, 0.6264, 0.6174], ["O", 0.8877, 0.8953, 0.9789], ["O", 0.01, 0.0028, 0.4281], ["O", 0.1244, 0.7979, 0.7479], ["O", 0.7173, 0.2993, 0.8426], ["Si", 0.0909, 0.6634, 0.8352], ["Nb", 0.3563, 0.8334, 0.9171], ["O", 0.0189, 0.1358, 0.7518], ["O", 0.6347, 0.4442, 0.6993], ["O", 0.6044, 0.6739, 0.4769], ["O", 0.388, 0.7202, 0.5061], ["O", 0.3555, 0.3781, 0.4024], ["O", 0.5393, 0.2033, 0.8876], ["O", 0.9626, 0.4803, 0.9127], ["O", 0.8705, 0.3755, 0.9816], ["O", 0.9943, 0.6563, 0.8014], ["O", 0.7151, 0.3413, 0.762], ["O", 0.3894, 0.3697, 0.9775], ["O", 0.4775, 0.5854, 0.6575], ["Nb", 0.1631, 0.5869, 0.4574], ["O", 0.3968, 0.9445, 0.4084], ["Si", 0.8542, 0.2447, 0.8407], ["Nb", 0.9703, 0.6842, 0.7477], ["Nb", 0.6669, 0.6947, 0.9318], ["O", 0.2279, 0.2742, 0.8259], ["O", 0.5576, 0.4742, 0.4331], ["O", 0.8226, 0.7861, 0.4789], ["O", 0.653, 0.2762, 0.4808], ["Nb", 0.8297, 0.9259, 0.9211], ["O", 0.1319, 0.9997, 0.8174], ["Nb", 0.9847, 0.0234, 0.7907], ["O", 0.8692, 0.1105, 0.8206], ["O", 0.0806, 0.5912, 0.7189], ["O", 0.1578, 0.5266, 0.8354]]}, "structure_after_r2scan": {"lattice_angstrom": [[10.9, 0.0, 0.0], [0.0, 10.9, 0.0], [0.0, 0.0, 35.957]], "sites_fractional": [["Ga", 0.973, 0.9659, 0.3803], ["Ga", 0.2415, 0.2797, 0.3816], ["Ga", 0.9953, 0.5114, 0.373], ["Ga", 0.2405, 0.7098, 0.3806], ["Ga", 0.4839, 0.0007, 0.3692], ["Ga", 0.7748, 0.2598, 0.375], ["Ga", 0.4814, 0.4588, 0.3833], ["Ga", 0.7323, 0.7613, 0.3877], ["P", 0.1207, 0.3814, 0.3377], ["P", 0.3613, 0.1419, 0.3412], ["P", 0.128, 0.8645, 0.3458], ["P", 0.3874, 0.6158, 0.3434], ["P", 0.6299, 0.3754, 0.342], ["P", 0.8851, 0.1173, 0.3407], ["P", 0.6255, 0.8777, 0.3405], ["P", 0.8607, 0.6377, 0.3419], ["Ga", 0.0016, 0.2485, 0.3022], ["Ga", 0.2459, 0.9982, 0.3047], ["Ga", 0.9992, 0.7483, 0.3041], ["Ga", 0.2547, 0.5031, 0.3029], ["Ga", 0.5017, 0.2525, 0.3033], ["Ga", 0.7511, 0.0018, 0.3027], ["Ga", 0.4995, 0.7487, 0.3035], ["Ga", 0.7501, 0.504, 0.3034], ["P", 0.125, 0.125, 0.2652], ["P", 0.375, 0.375, 0.2652], ["P", 0.125, 0.625, 0.2652], ["P", 0.375, 0.875, 0.2652], ["P", 0.625, 0.125, 0.2652], ["P", 0.875, 0.375, 0.2652], ["P", 0.625, 0.625, 0.2652], ["P", 0.875, 0.875, 0.2652], ["Ga", 0.0, 0.0, 0.2274], ["Ga", 0.25, 0.25, 0.2274], ["Ga", 0.0, 0.5, 0.2274], ["Ga", 0.25, 0.75, 0.2274], ["Ga", 0.5, 0.0, 0.2274], ["Ga", 0.75, 0.25, 0.2274], ["Ga", 0.5, 0.5, 0.2274], ["Ga", 0.75, 0.75, 0.2274], ["P", 0.125, 0.375, 0.1895], ["P", 0.375, 0.125, 0.1895], ["P", 0.125, 0.875, 0.1895], ["P", 0.375, 0.625, 0.1895], ["P", 0.625, 0.375, 0.1895], ["P", 0.875, 0.125, 0.1895], ["P", 0.625, 0.875, 0.1895], ["P", 0.875, 0.625, 0.1895], ["Ga", 0.0, 0.25, 0.1516], ["Ga", 0.25, 0.0, 0.1516], ["Ga", 0.0, 0.75, 0.1516], ["Ga", 0.25, 0.5, 0.1516], ["Ga", 0.5, 0.25, 0.1516], ["Ga", 0.75, 0.0, 0.1516], ["Ga", 0.5, 0.75, 0.1516], ["Ga", 0.75, 0.5, 0.1516], ["P", 0.125, 0.125, 0.1137], ["P", 0.375, 0.375, 0.1137], ["P", 0.125, 0.625, 0.1137], ["P", 0.375, 0.875, 0.1137], ["P", 0.625, 0.125, 0.1137], ["P", 0.875, 0.375, 0.1137], ["P", 0.625, 0.625, 0.1137], ["P", 0.875, 0.875, 0.1137], ["Ga", 0.0009, 0.0005, 0.0763], ["Ga", 0.2491, 0.248, 0.0761], ["Ga", 0.0044, 0.4991, 0.0757], ["Ga", 0.2515, 0.7455, 0.075], ["Ga", 0.5029, 0.9985, 0.0759], ["Ga", 0.7487, 0.251, 0.0761], ["Ga", 0.4984, 0.5031, 0.0742], ["Ga", 0.746, 0.7512, 0.0749], ["P", 0.1269, 0.3712, 0.037], ["P", 0.3786, 0.1257, 0.0397], ["P", 0.1248, 0.8736, 0.0388], ["P", 0.3698, 0.6223, 0.0337], ["P", 0.6232, 0.373, 0.0377], ["P", 0.8757, 0.1265, 0.039], ["P", 0.6198, 0.8755, 0.0344], ["P", 0.8808, 0.6287, 0.0389], ["Ga", 0.9894, 0.2577, 0.0006], ["Ga", 0.2638, 0.9897, 0.0044], ["Ga", 0.9788, 0.7769, 0.0011], ["Ga", 0.2657, 0.4695, 0.9959], ["Ga", 0.4798, 0.2651, 0.9999], ["Ga", 0.7624, 0.9957, 0.0006], ["Ga", 0.4712, 0.7702, 0.9961], ["Ga", 0.7691, 0.485, 0.0053], ["O", 0.2254, 0.418, 0.6433], ["Si", 0.3959, 0.0204, 0.4501], ["Nb", 0.3724, 0.5618, 0.5316], ["O", 0.4494, 0.9064, 0.4751], ["Nb", 0.0973, 0.1233, 0.4739], ["Nb", 0.5941, 0.396, 0.8757], ["O", 0.7786, 0.6427, 0.4215], ["O", 0.9158, 0.6699, 0.7124], ["O", 0.9036, 0.2031, 0.6986], ["Nb", 0.3676, 0.216, 0.8538], ["O", 0.4942, 0.5916, 0.5707], ["O", 0.9097, 0.4453, 0.7444], ["O", 0.3798, 0.048, 0.8406], ["O", 0.2616, 0.0609, 0.462], ["O", 0.61, 0.473, 0.8296], ["O", 0.4169, 0.6511, 0.7196], ["O", 0.1471, 0.2224, 0.6979], ["O", 0.548, 0.4517, 0.7574], ["O", 0.1815, 0.0866, 0.9708], ["Nb", 0.1299, 0.3861, 0.804], ["Nb", 0.0921, 0.6118, 0.9237], ["O", 0.7447, 0.6454, 0.6267], ["Si", 0.0323, 0.1294, 0.7066], ["Nb", 0.6216, 0.4424, 0.4759], ["O", 0.4871, 0.966, 0.9178], ["O", 0.0837, 0.694, 0.476], ["O", 0.3635, 0.8679, 0.7767], ["O", 0.7186, 0.5851, 0.9668], ["O", 0.6751, 0.171, 0.4058], ["O", 0.7751, 0.5255, 0.485], ["O", 0.206, 0.7449, 0.8223], ["O", 0.6693, 0.6151, 0.7032], ["O", 0.2618, 0.5038, 0.4917], ["O", 0.0123, 0.7168, 0.9541], ["Nb", 0.6141, 0.346, 0.7915], ["O", 0.4973, 0.448, 0.5105], ["Nb", 0.6027, 0.5451, 0.61], ["O", 0.489, 0.7203, 0.9449], ["O", 0.9824, 0.9996, 0.4957], ["O", 0.6615, 0.4062, 0.5974], ["Nb", 0.4663, 0.7517, 0.4538], ["O", 0.4208, 0.3768, 0.8729], ["O", 0.2417, 0.558, 0.569], ["O", 0.21, 0.698, 0.6405], ["Nb", 0.8857, 0.3369, 0.9257], ["O", 0.9466, 0.8668, 0.7839], ["O", 0.1367, 0.2138, 0.5105], ["Nb", 0.5449, 0.516, 0.7047], ["O", 0.6029, 0.5494, 0.8984], ["O", 0.5009, 0.1249, 0.4529], ["O", 0.7329, 0.0393, 0.4646], ["O", 0.1183, 0.6039, 0.3977], ["O", 0.1599, 0.9395, 0.6157], ["O", 0.2686, 0.8682, 0.6934], ["O", 0.0419, 0.4496, 0.448], ["O", 0.8026, 0.7506, 0.9025], ["Si", 0.755, 0.66, 0.4651], ["O", 0.5663, 0.7715, 0.4137], ["Nb", 0.3108, 0.772, 0.7331], ["O", 0.9279, 0.2387, 0.8824], ["O", 0.8644, 0.4613, 0.6739], ["O", 0.6832, 0.8439, 0.9521], ["O", 0.1635, 0.5017, 0.956], ["Nb", 0.124, 0.8699, 0.6563], ["Nb", 0.1716, 0.5583, 0.6172], ["O", 0.1588, 0.4124, 0.754], ["O", 0.0468, 0.005, 0.6837], ["O", 0.0125, 0.2241, 0.9493], ["Nb", 0.3044, 0.8929, 0.8253], ["O", 0.9445, 0.2215, 0.4591], ["O", 0.3888, 0.8174, 0.8663], ["O", 0.8378, 0.8868, 0.4049], ["O", 0.3504, 0.8755, 0.9769], ["Nb", 0.2141, 0.3826, 0.696], ["O", 0.9751, 0.7752, 0.6506], ["Nb", 0.1274, 0.0928, 0.9229], ["O", 0.3134, 0.6897, 0.4308], ["Nb", 0.8841, 0.6242, 0.656], ["Nb", 0.8102, 0.3445, 0.7122], ["O", 0.732, 0.0002, 0.8902], ["Nb", 0.8749, 0.94, 0.46], ["Si", 0.0007, 0.3195, 0.4311], ["O", 0.0544, 0.6512, 0.8715], ["O", 0.2305, 0.9499, 0.9127], ["O", 0.1257, 0.2402, 0.419], ["O", 0.2366, 0.1854, 0.8906], ["O", 0.7536, 0.0682, 0.9535], ["O", 0.9065, 0.3613, 0.3967], ["O", 0.4894, 0.2493, 0.8099], ["O", 0.2455, 0.6996, 0.9194], ["O", 0.5402, 0.1695, 0.9627], ["O", 0.7187, 0.3371, 0.9147], ["Nb", 0.5977, 0.0895, 0.9212], ["O", 0.3697, 0.3928, 0.7071], ["O", 0.9883, 0.992, 0.9125], ["Si", 0.647, 0.1518, 0.4492], ["O", 0.9766, 0.318, 0.8164], ["O", 0.0006, 0.561, 0.619], ["O", 0.8903, 0.9027, 0.9805], ["O", 0.0146, 0.9957, 0.4288], ["O", 0.1647, 0.7032, 0.7454], ["O", 0.7373, 0.293, 0.8383], ["Si", 0.1211, 0.6298, 0.8323], ["Nb", 0.3557, 0.833, 0.9185], ["O", 0.038, 0.1002, 0.7513], ["O", 0.6513, 0.3661, 0.6951], ["O", 0.6065, 0.6659, 0.4766], ["O", 0.3922, 0.7003, 0.5062], ["O", 0.3491, 0.383, 0.402], ["O", 0.5426, 0.1978, 0.8832], ["O", 0.9526, 0.4828, 0.9143], ["O", 0.8667, 0.3677, 0.9814], ["O", 0.0369, 0.5773, 0.7975], ["O", 0.736, 0.2823, 0.7594], ["O", 0.3847, 0.3757, 0.9778], ["O", 0.5022, 0.5214, 0.6517], ["Nb", 0.1624, 0.5779, 0.4549], ["O", 0.3928, 0.9583, 0.4088], ["Si", 0.8743, 0.2364, 0.8401], ["Nb", 0.0222, 0.5798, 0.7394], ["Nb", 0.6657, 0.6846, 0.9302], ["O", 0.2408, 0.2652, 0.818], ["O", 0.5618, 0.475, 0.4297], ["O", 0.8235, 0.7847, 0.4791], ["O", 0.6699, 0.2774, 0.473], ["Nb", 0.8283, 0.9151, 0.923], ["O", 0.1523, 0.9827, 0.8219], ["Nb", 0.0035, 0.0083, 0.7951], ["O", 0.8854, 0.098, 0.8236], ["O", 0.1073, 0.529, 0.6956], ["O", 0.2018, 0.5011, 0.8371]]}, "definitions": "The barrier for holes is the channel's valence edge less the insulator's, and that for electrons is the insulator's conduction edge less the channel's. By our own rule, the glass's valence edge passes over one filled level for every 20 anions, which in oxides usually puts it 0.2 to 0.7 eV under the highest, and with nitrogen can put it further. Its conduction edge passes over up to as many empty levels that are spread over fewer than ten atoms.", "run_times": ["r²SCAN and HSE06 on the channel's crystal in our DFT code (8 atoms): 15 s on 16 vCPUs (AMD EPYC).", "melt, quench and vibrations of the glass with PET-MAD, 6 runs (102 atoms): 1,927 to 2,257 s each on 4 vCPUs (AMD EPYC).", "r²SCAN relaxation of the glass in our DFT code, 6 runs (102 atoms): 293 to 1,144 s each on 16 vCPUs (AMD EPYC, Intel Xeon).", "levels of the glass in our DFT code, once with HSE06 and twice with dielectric-dependent PBE0, 6 runs (102 atoms): 356 to 1,213 s each on 16 vCPUs (AMD EPYC, Intel Xeon).", "melt and quench of the insulator on the channel with PET-MAD, 10 runs (219 atoms): 562 to 2,182 s each on 16 vCPUs (AMD EPYC, Intel Xeon).", "r²SCAN relaxation of the stack in our DFT code, 10 runs (219 atoms): 243 to 984 s each on 16 vCPUs (AMD EPYC, Intel Xeon)."]}